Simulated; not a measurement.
{"material": "amorphous Ge₃₂Sb₂₆Te₂₈Se₁₄", "nominal_atomic_percent": {"Ge": 32.0, "Sb": 26.0, "Se": 14.0, "Te": 28.0}, "how_its_cells_were_made": "A learned potential (a NEP) cooled 6 melts of about 100 atoms (starting temperature 1200 K) at 0.7 K/ps, under 0.3 GPa, and another, PET-MAD, annealed them. VASP, in r²SCAN+rVV10 without spin, then relaxed each glass's atoms and volume at 0 K. The melts were cooled under a load, which was chosen to bring six trial glasses near their measured densities. So fast a quench leaves more disorder than a real glass has, and the composition may really crystallise or unmix.", "cell": "Number 6 of 6. One cell's values scatter about the glass's.", "atoms_in_the_cell": {"Ge": 32, "Sb": 26, "Se": 14, "Te": 28}, "structure": {"method": "A learned potential's quench, last relaxed in r²SCAN+rVV10 by our DFT code.", "cubic_cell_side_angstrom": 14.449, "positions_angstrom": {"Ge": [[11.38, 12.43, 13.1], [3.32, 14.15, 3.09], [4.97, 4.98, 12.3], [0.32, 1.6, 13.61], [7.31, 11.04, 9.01], [9.12, 1.0, 11.11], [6.1, 0.84, 0.07], [7.09, 5.57, 7.63], [13.06, 14.39, 10.55], [1.36, 4.65, 13.86], [7.0, 8.24, 6.6], [3.55, 13.82, 8.61], [5.3, 3.31, 2.42], [8.93, 11.45, 5.6], [3.33, 8.38, 14.29], [0.41, 0.15, 6.67], [0.81, 5.92, 9.83], [4.42, 10.71, 6.18], [12.59, 4.72, 0.56], [5.81, 1.4, 9.18], [11.16, 13.92, 4.38], [4.29, 6.4, 9.18], [4.61, 6.11, 3.05], [10.36, 11.6, 0.95], [11.98, 8.52, 13.8], [13.79, 2.21, 3.27], [2.24, 0.8, 0.92], [13.07, 2.31, 0.86], [2.99, 1.74, 4.66], [1.12, 9.66, 13.79], [8.12, 7.11, 4.49], [7.37, 12.81, 7.19]], "Sb": [[10.73, 1.06, 0.72], [5.87, 11.54, 12.93], [1.07, 8.0, 6.36], [13.81, 3.41, 8.99], [7.96, 12.16, 2.0], [9.67, 9.01, 0.71], [12.73, 5.52, 4.79], [7.88, 13.44, 13.92], [9.56, 2.27, 8.69], [11.94, 6.05, 12.69], [12.58, 0.97, 7.93], [9.47, 2.71, 2.69], [4.39, 10.79, 2.23], [10.97, 6.6, 6.82], [1.8, 12.74, 11.97], [1.5, 3.82, 3.76], [4.64, 4.61, 6.93], [11.94, 10.2, 11.67], [0.34, 10.28, 11.26], [12.73, 10.17, 5.25], [8.18, 10.55, 11.5], [1.23, 10.77, 5.3], [9.78, 2.76, 13.05], [5.94, 9.29, 0.29], [8.12, 7.7, 10.83], [11.54, 2.15, 4.75]], "Se": [[2.39, 1.5, 7.02], [5.07, 13.1, 6.43], [6.94, 6.57, 2.46], [3.58, 5.92, 14.2], [7.6, 0.8, 7.45], [5.2, 2.8, 5.01], [13.71, 9.24, 0.82], [5.63, 0.76, 2.42], [5.39, 9.69, 8.32], [6.81, 0.24, 11.09], [2.86, 3.11, 1.48], [13.93, 7.71, 4.05], [10.47, 13.43, 10.97], [0.2, 5.69, 1.36]], "Te": [[2.99, 4.32, 10.41], [2.11, 11.74, 0.69], [0.3, 14.22, 4.04], [12.29, 12.32, 2.59], [0.3, 6.74, 12.33], [5.35, 7.59, 11.38], [3.91, 11.53, 10.42], [10.5, 5.28, 2.01], [11.44, 5.05, 9.14], [0.39, 4.67, 6.54], [3.86, 0.77, 13.25], [2.93, 8.35, 2.51], [8.81, 4.65, 5.73], [13.1, 8.73, 7.77], [11.51, 12.59, 6.65], [12.56, 2.39, 11.63], [9.22, 9.65, 7.79], [2.3, 8.16, 9.19], [8.57, 14.09, 3.97], [10.15, 8.7, 3.52], [7.12, 3.23, 14.28], [6.55, 10.1, 4.59], [1.42, 0.56, 10.32], [4.37, 7.05, 5.56], [13.75, 13.49, 13.69], [7.3, 3.77, 9.72], [8.76, 6.44, 13.24], [1.19, 12.27, 7.73]]}}, "density": {"method": "The volume that VASP's r²SCAN+rVV10 gave after the learned potential's quench.", "known_error": "It was about 4% under the measured density in 32 chalcogenide glasses and films.", "g_per_cm3": 5.6}, "thermal_conductivity": {"method": "Calculated by the harmonic theory of Allen and Feldman, in r²SCAN+rVV10 without spin, by our plane-wave PAW DFT code. That relaxed the cell's atoms again at its volume, to 0.003 eV/Å, and found its force constants by perturbation theory, at 300 eV and Γ. They were interpolated to 4×4×4 wavevectors. The long-ranged forces of the Born charges are left out in this cell, where the filled and empty levels at that k-point, which may be a defect's, lie within 0.5 eV, and the levels there are smeared by 0.05 eV. A mode's diffusivity sums its couplings to the others by the heat flux, and we gave that sum's delta function a Gaussian's standard deviation of 0.34 meV, which is four spacings of the lower half of the modes. The modes have Bose–Einstein statistics, and the structure is frozen at every temperature. Anharmonicity, the long free paths of sound waves, any electrons' heat and a film's interfaces are left out.", "known_error": "It usually reads low, and it failed its check on changes. For about 35 chalcogenide glasses and films at room temperature, it gave a median of about 0.75 of the measured value, and 0.6 to 1.15 for eight in ten. Most bulk selenides read about 0.7, as did Ge₂Sb₂Te₅, the best-measured film, while one laboratory's films and two Te-rich glasses mostly read high. It followed the changes among bulk Ge–Ga–Se glasses, but among like tellurides it did worse than assuming none. Other temperatures are unchecked, and many such glasses soften or crystallise below 600 K.", "at_300_k_w_per_m_k": 0.163, "along_x_y_and_z_at_300_k_w_per_m_k": [0.171, 0.151, 0.168], "by_temperature_w_per_m_k": {"100 K": 0.151, "150 K": 0.158, "200 K": 0.161, "250 K": 0.162, "300 K": 0.163, "400 K": 0.164, "500 K": 0.164, "600 K": 0.165}}, "run_times": ["r²SCAN+rVV10 relaxation, perturbation theory and Allen–Feldman sums in our DFT code (100 atoms): 925 s on 16 vCPUs (AMD EPYC)."]}